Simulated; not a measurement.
{"formula": "IrAs3", "space_group": "Im-3", "property": "relaxed structure and ground state", "method": {"name": "B3LYP", "program": "dft", "in_general": "The crystal is relaxed with density functional theory in a plane-wave PAW code, using B3LYP, a hybrid functional that was fitted to molecules, with a fifth of exact exchange, with spin. DFT starts from a learned potential's guess (PET-MAD or PET-OMat) where that lies near the starting structure, and from the starting structure too where the guess goes far. A few collinear magnetic orders are tried wherever a moment survives, and the relaxation keeps the starting symmetry unless such an order lowers it. All this is at 0 K, for perfectly ordered crystals, without zero-point energy, spin–orbit coupling, a Hubbard U or long-range dispersion forces. Here r²SCAN relaxes each crystal first and searches its magnetic orders. B3LYP then relaxes it again on a coarser k-mesh, and its energy is corrected to the usual mesh by the change that r²SCAN shows between the two. In HSE06, where we tested it, that leaves an error of about 2 meV per atom in an insulator, and up to 20 in a metal. Where both functionals give a crystal no moments and a gap of over 0.15 eV, and r²SCAN shows that the coarser mesh displaces its structure, that is corrected in the same way."}, "values": {"volume_Å3_per_atom": 20.0, "density_g_per_cm3": 8.65, "formation_energy_eV_per_atom": -0.469, "band_gap_eV": 0.8, "least_direct_gap_eV": 0.8, "magnetic_order": "none"}, "structure": {"cell": {"a": 8.618}, "sites": [["Ir", "8c", 0.25, 0.25, 0.25], ["As", "24g", 0, 0.1445, 0.3482]], "relaxed_in": "B3LYP", "starting_structure": "a measured one from the Crystallography Open Database", "before_relaxation": {"space_group": "Im-3", "cell": {"a": 8.467}, "sites": [["Ir", "8c", 0.25, 0.25, 0.25], ["As", "24g", 0, 0.1454, 0.3477]]}}, "measured": ["Measured at an unlisted temperature: a = 8.467 Å (Acta Chemica Scandinavica A 28, 99, 1974; COD 9016517). The relaxed volume is 5.5% larger. In the measured cell, the relaxed fractional coordinates put every atom within 0.01 Å of its measured place."], "notes_on_the_results": {"notes": ["Relaxed IrAs₃: space group Im-3, 16 atoms in the primitive cell, 20.00 Å³ per atom, 8.65 g/cm³", "Neighbours: Ir has 6 As at 2.49 Å [IrAs₆ octahedron, angles 84 to 96°]. As has 2 Ir at 2.49 Å and 2 As at 2.49 and 2.62 Å.", "Formation energy: −0.469 eV per atom, from fcc Ir (space group Fm-3m) and grey As (space group R-3m).", "Magnetism: no moments. No lower state with moments came from a search in r²SCAN, or from a start with high spins in B3LYP.", "r²SCAN had relaxed the crystal to 19.29 Å³ per atom.", "Band gap (B3LYP): 0.80 eV, direct, at Γ. On this structure r²SCAN's gap is 0.21 eV, and direct."]}, "run_times": {"this_calculation": ["r²SCAN single point, 9 runs (16 atoms): from 6 s (32 k-points, light settings) to 28 s (6×6×6 k-mesh) on 4 vCPUs, summing to 2.4 min.", "r²SCAN relaxation (16 atoms, 4×4×4 k-mesh, 5 steps): 26 s on 4 vCPUs (Intel Xeon).", "B3LYP single point, 3 runs (16 atoms): from 16 s (3×3×3 k-mesh) to 44 s (4×4×4 k-mesh) on 16 vCPUs, summing to 90 s.", "B3LYP single point (16 atoms, 3×3×3 k-mesh, spin-polarised): 57 s on 16 vCPUs (AMD EPYC).", "B3LYP relaxation, 2 runs (16 atoms, 5 steps): 54 s (3×3×3 k-mesh) and 78 s (32 k-points) on 16 vCPUs (AMD EPYC).", "r²SCAN single point with band energies (16 atoms, 5×5×5 k-mesh, bands at 38 k-points): 10 s on 16 vCPUs (AMD EPYC).", "r²SCAN single point with band energies, 2 runs (16 atoms, 5×5×5 k-mesh, bands at 2 k-points): 13 s each on 4 vCPUs (Intel Xeon).", "B3LYP single point with band energies (16 atoms, 4×4×4 k-mesh, bands at 2 k-points): 47 s on 16 vCPUs (AMD EPYC).", "Together these used 1.7 vCPU-hours."]}}